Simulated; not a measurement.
{"formula": "ZrI3", "space_group": "Pmmn", "property": "relaxed structure and ground state", "method": {"name": "B3LYP", "program": "dft", "in_general": "The crystal is relaxed with density functional theory in a plane-wave PAW code, using B3LYP, a hybrid functional that was fitted to molecules, with a fifth of exact exchange, with spin. DFT starts from a learned potential's guess (PET-MAD or PET-OMat) where that lies near the starting structure, and from the starting structure too where the guess goes far. A few collinear magnetic orders are tried wherever a moment survives, and the relaxation keeps the starting symmetry unless such an order lowers it. All this is at 0 K, for perfectly ordered crystals, without zero-point energy, spin–orbit coupling, a Hubbard U or long-range dispersion forces. Here r²SCAN relaxes each crystal first and searches its magnetic orders. B3LYP then relaxes it again on a coarser k-mesh, and its energy is corrected to the usual mesh by the change that r²SCAN shows between the two. In HSE06, where we tested it, that leaves an error of about 2 meV per atom in an insulator, and up to 20 in a metal. Where both functionals give a crystal no moments and a gap of over 0.15 eV, and r²SCAN shows that the coarser mesh displaces its structure, that is corrected in the same way.", "caveats": ["Spin–orbit coupling, which is left out, may narrow this gap. In our tests on 207 iodides, pooled over methods from PBE and r²SCAN to hybrids and G₀W₀, it took 0.2 eV off the gap in the median, and up to 0.5.", "An early structure has it in P6₃/mcm. This is the later one, in Pmmn, with Zr in pairs."]}, "caution": "Some of these results are doubtful; see the notes after them.", "structure": {"origin_choice": 2, "cell": {"a": 6.86, "b": 21.197, "c": 12.263}, "sites": [["Zr", "4f", 0.0246, 0.25, 0.2404], ["I", "2a", 0.25, 0.25, 1.0401], ["I", "2b", 0.25, 0.75, 0.569], ["I", "4e", 0.25, 0.1497, 0.3406], ["I", "4e", 0.25, 0.6545, 0.8548]], "relaxed_in": "B3LYP", "starting_structure": "a calculated one from the Materials Project", "before_relaxation": {"space_group": "Pmmn", "origin_choice": 2, "cell": {"a": 6.68, "b": 13.194, "c": 7.6}, "sites": [["Zr", "4f", 0.0178, 0.25, 0.2469], ["I", "2a", 0.25, 0.25, 0.9266], ["I", "2b", 0.25, 0.75, 0.4424], ["I", "4e", 0.25, 0.0904, 0.4076], ["I", "4e", 0.25, 0.595, 0.9081]]}}, "values": {"volume_Å3_per_atom": 111.44, "density_g_per_cm3": 1.76, "formation_energy_eV_per_atom": -1.181, "band_gap_eV": 1.77, "least_direct_gap_eV": 1.77, "magnetic_order": "none"}, "notes_on_the_results": {"notes": ["Relaxed ZrI₃: space group Pmmn, 16 atoms in the primitive cell, 111.44 Å³ per atom, 1.76 g/cm³", "Neighbours: Zr has 6 I (3 at 2.90 and 3 at 3.00 Å) and 2 Zr at 3.09 and 3.77 Å [ZrI₆ octahedron, angles 85 to 94°]. I1 has 2 Zr at 2.90 Å (64° apart). I2 has 2 Zr at 3.00 Å (78° apart). I3 has 2 Zr at 2.90 Å (64° apart). I4 has 2 Zr at 3.00 Å (78° apart).", "The strongest bonds, judged by their lengths, form chains.", "Formation energy: −1.181 eV per atom, from hcp Zr (space group P6_3/mmc) and solid I₂ (space group Cmce).", "Magnetism: no moments. No lower state with moments came from a search in r²SCAN.", "r²SCAN had relaxed the crystal to 41.76 Å³ per atom.", "Band gap (B3LYP): 1.77 eV, direct, at the zone-boundary point k = (0.5, 0.5, 0.5). Spin–orbit coupling, which is left out, may narrow this gap. In our tests on 207 iodides, pooled over methods from PBE and r²SCAN to hybrids and G₀W₀, it took 0.2 eV off the gap in the median, and up to 0.5. On this structure r²SCAN's gap is 0.72 eV, and direct. Here k is in the reciprocal axes of the conventional cell."], "on_the_method": {"caveats": ["Its layers, chains or molecules are all but unbound in this functional, so its volume probably depends on where the relaxation stopped."]}}, "run_times": {"this_calculation": ["The learned potential PET-MAD, first guess at the structure, which DFT may not use (16 atoms): 13 s on 4 vCPUs (AMD EPYC).", "r²SCAN single point, 5 runs (16 atoms): from 9 s (18 k-points, light settings) to 26 s (18 k-points, spin-polarised, light settings) on 4 vCPUs (AMD EPYC), summing to 99 s.", "r²SCAN single point (16 atoms, 32 k-points): 16 s on 16 vCPUs (AMD EPYC).", "r²SCAN relaxation, 2 runs (16 atoms): 19 s (36 k-points, 6 steps) and 19 s (72 k-points, 2 steps) on 16 vCPUs (AMD EPYC).", "B3LYP relaxation, 2 runs (16 atoms): 1.9 min (6 k-points, 2 steps) and 11 min (18 k-points, 20 steps) on 32 vCPUs (AMD EPYC).", "r²SCAN single point with band energies, 2 runs (16 atoms, 16 k-points): 21 s (bands at 28 k-points) and 26 s (bands at 36 k-points) on 16 vCPUs (AMD EPYC).", "B3LYP single point (16 atoms, 4 k-points): 30 s on 32 vCPUs (AMD EPYC).", "B3LYP single point with band energies (16 atoms, 4 k-points, bands at 2 k-points): 44 s on 32 vCPUs (AMD EPYC).", "Together these used 7.9 vCPU-hours."]}}